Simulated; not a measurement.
{"formula": "Ti4NiRu3", "space_group": "Pmmm", "property": "Bader charges", "method": {"name": "r²SCAN, with Bader's analysis of the density", "program": "our DFT code", "known_error": "In our tests on over 100 crystals, our DFT code's and VASP's mean charges of an element differed by 0.01 e in the median, and by about 0.3 e at most, in perchlorates, where our DFT code's match a calculation with all the electrons."}, "notes": ["Sites are numbered by element in the order of the structure's list, and are given only where an element's atoms differ by 0.05 e or more.", "A Bader charge is not an oxidation state: in a salt it's usually smaller, and in an alloy it also counts how the atoms share the space.", "Our own script averages the atoms' charges, and gives any maximum of the density on a bond between two like atoms of a non-metal or metalloid to those atoms.", "Electrons between the atoms, as in an electride, count as an atom's unless the density has a maximum there.", "The remaining notes are on the crystal's structure and ground state.", "r²SCAN can give a metal moments that are too large, or that the real one lacks, and can choose the wrong order."], "values": {"mean_charges_e": {"Ti": 1.41, "Ni": -1.07, "Ru": -1.53}, "charges_of_unlike_sites_e": {"Ti1": 1.38, "Ti2": 1.44, "Ti3": 1.41, "Ru1": -1.45, "Ru2": -1.56}, "mean_basin_volumes_Å3": {"Ti": 9.4, "Ni": 16.1, "Ru": 20.0}}, "structure": {"cell": {"a": 3.072, "b": 4.301, "c": 8.607}, "sites": [["Ti", "1a", 0, 0, 0], ["Ti", "1c", 0, 0, 0.5], ["Ti", "2r", 0, 0.5, 0.2474], ["Ni", "1f", 0.5, 0.5, 0], ["Ru", "1h", 0.5, 0.5, 0.5], ["Ru", "2s", 0.5, 0, 0.2471]], "relaxed_in": "r²SCAN", "starting_structure": "a calculated one from the Alexandria database"}, "ground_state": {"method": "r²SCAN", "program": "our DFT code", "energy_above_hull_meV_per_atom": 31, "magnetic_order": "antiferromagnetic"}, "run_times": {"this_property": ["Our DFT code, r²SCAN single point with Bader charges (16 atoms, 384 k-points, spin-polarised): 42 s on 16 vCPUs (AMD EPYC)."]}}